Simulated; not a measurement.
{"formula": "LiSrBrCl2", "space_group": "P2_1/m", "property": "band gap", "method": {"name": "HSE06, without phonons or spin–orbit coupling, but for the values that name the coupling", "program": "dft"}, "notes": ["Coordinates of k are in the reciprocal axes of the conventional cell."], "values": {"band_gap_eV": 6.38, "gap_type": "indirect", "valence_top_at": "zone-boundary point k = (0.5, 0, −0.5)", "conduction_bottom_at": "Γ", "least_direct_gap_eV": 6.54, "least_direct_gap_at": "Γ", "band_gap_with_spin_orbit_eV": 6.37}, "structure": {"cell": {"a": 7.608, "b": 4.865, "c": 7.7, "beta": 104.33}, "sites": [["Li", "2e", 0.0016, 0.25, 0.1682], ["Sr", "2e", 0.5737, 0.25, 0.7524], ["Br", "2e", 0.6579, 0.25, 0.1677], ["Cl", "2e", 0.3072, 0.25, 0.4082], ["Cl", "2e", 0.9678, 0.25, 0.8413]], "relaxed_in": "r²SCAN+rVV10", "starting_structure": "a calculated one from the Alexandria database"}, "ground_state": {"method": "r²SCAN+rVV10", "program": "dft", "energy_above_hull_meV_per_atom": 81, "band_gap_eV": 5.67, "magnetic_order": "none"}, "notes_on_the_results": {"notes": ["The gap with spin–orbit coupling is HSE06's, less the 0.01 eV that the coupling takes from the gap in r²SCAN on this structure."], "on_the_method": {"known_error": "In our tests on 19 halides to which it gave over 6 eV, HSE06 was 2 eV narrower than the measured gap on average."}}, "run_times": {"this_property": ["HSE06 single point with band energies (10 atoms, 16 k-points, bands at 3 k-points): 9 s on 16 vCPUs (Intel Xeon).", "r²SCAN single point, 2 runs (10 atoms): 7 s (32 k-points) and 16 s (128 k-points) on 4 vCPUs (Intel Xeon).", "r²SCAN single point with band energies (10 atoms, 32 k-points, bands at 100 k-points): 6 s on 16 vCPUs (Intel Xeon).", "r²SCAN single point with band energies, 2 runs (10 atoms, 32 k-points): 10 s (bands at 20 k-points) and 11 s (bands at 10 k-points) on 4 vCPUs (Intel Xeon).", "r²SCAN+SOC single point with band energies (10 atoms, 32 k-points, with a search for the band edges over many further k-points): 12 s on 16 vCPUs (Intel Xeon).", "Together these used 10 vCPU-minutes.", "Of these, the runs added for a study of the band edges with spin–orbit coupling (methods run: r²SCAN, r²SCAN+SOC) used 7.7 vCPU-minutes.", "A calculation may also rest on runs that weren't added for it."]}}